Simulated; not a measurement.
{"formula": "Fe2Pd5Pt5", "space_group": "C2/m", "property": "electric field gradients and quadrupole couplings", "method": {"name": "r²SCAN", "program": "our DFT code", "known_error": "These runs use our DFT code's usual PAW data, as the ground state did."}, "notes": ["The gradients are for atoms at rest. Vzz is the tensor's principal value of largest size. A coupling is the size of eQVzz/h, for the isotope's tabulated quadrupole moment Q (Stone, IAEA, INDC(NDS)-0833, 2021). A site's number counts its element's sites in the structure's order.", "Spin–orbit coupling is left out, which can move the gradients at and beside Pt. In our tests it moved some heavy elements' by next to nothing, and Bi's in Bi₂Se₃ by over half.", "The gradients are those of the magnetic state, whose order, uneven filling of the orbitals or slight distortion can give a site a gradient or an asymmetry that the structure's symmetry forbids. Where it makes a site's atoms differ, the largest is given. An NQR line leaves out the hyperfine field of that order, which would split it.", "The remaining notes are on the crystal's structure and ground state.", "r²SCAN puts the magnetic metals Cr, Fe and Co too low in energy beside many of their compounds, so one that has been made can seem unstable, most of all where that element is among its competing phases.", "r²SCAN can give a metal moments that are too large, or that the real one lacks, and can choose the wrong order."], "caution": "Some of these results are doubtful; see the notes after them.", "values": {"sites": {"Fe": {"Vzz_1e21_V_per_m2": 1.49, "asymmetry": 0.72}, "Pd1": {"Vzz_1e21_V_per_m2": 2.13, "asymmetry": 0.41, "isotope": "105Pd", "quadrupole_coupling_size_MHz": 34.0, "highest_NQR_line_MHz": 9.9}, "Pd2": {"Vzz_1e21_V_per_m2": 1.08, "asymmetry": 0.87, "isotope": "105Pd", "quadrupole_coupling_size_MHz": 17.3, "highest_NQR_line_MHz": 4.66}, "Pd3": {"Vzz_1e21_V_per_m2": -2.03, "asymmetry": 0.64, "isotope": "105Pd", "quadrupole_coupling_size_MHz": 32.4, "highest_NQR_line_MHz": 9.1}, "Pt1": {"Vzz_1e21_V_per_m2": -7.44, "asymmetry": 0.45, "Vzz_axis": "at 31° to its shortest bond (to Pt)"}, "Pt2": {"Vzz_1e21_V_per_m2": -3.18, "asymmetry": 0.81, "Vzz_axis": "along its bonds to Fe and Pt"}, "Pt3": {"Vzz_1e21_V_per_m2": -2.29, "asymmetry": 0.93, "Vzz_axis": "at 90° to its shortest bond (to Fe)"}}}, "structure": {"cell": {"a": 11.648, "b": 3.869, "c": 8.742, "beta": 116.27}, "sites": [["Fe", "4i", 0.0843, 0, 0.7544], ["Pd", "2a", 0, 0, 0], ["Pd", "4i", 0.1639, 0, 0.4998], ["Pd", "4i", 0.2555, 0, 0.253], ["Pt", "2d", 0, 0.5, 0.5], ["Pt", "4i", 0.3318, 0, 0.999], ["Pt", "4i", 0.4219, 0, 0.7491]], "relaxed_in": "r²SCAN", "starting_structure": "a calculated one from the Alexandria database"}, "ground_state": {"method": "r²SCAN", "program": "our DFT code", "energy_above_hull_meV_per_atom": 6, "magnetic_order": "ferromagnetic"}, "notes_on_the_results": {"notes": ["At Pt2, a coarser mesh of k-points changes the gradient by 6%.", "By Löwdin's projections in our DFT code, Pt1's d orbitals hold 9.03 electrons, and dxy + dx²−y² − (dxz + dyz)/2 − dz² is +0.07, with z along the axis of Vzz; Pt2's d orbitals hold 9.02 electrons, and dxy + dx²−y² − (dxz + dyz)/2 − dz² is −0.02, with z along the axis of Vzz; Pt3's d orbitals hold 9.03 electrons, and dxy + dx²−y² − (dxz + dyz)/2 − dz² is +0.05, with z along the axis of Vzz. These counts move charge from anions to cations, so they compare only between sites with like neighbours, and to about 0.03 electron. A positive imbalance makes Vzz more positive, but uneven p orbitals, which aren't counted, often outweigh it.", "The gradient at Pd1, Pd2, Pd3, Pt1, Pt2 and Pt3 is what is left of large parts that cancel. In our repeats of gradients over 0.3 × 10²¹ V/m² that passed our other checks, our DFT code's and VASP's sizes differed by over a quarter at 3 of 36 sites of Pd.", "At Fe, Pd1, Pd2 and Pd3, a coarser mesh of k-points may change the gradient by up to a quarter, or by 0.04 × 10²¹ V/m² where it is small.", "We haven't compared a gradient at Pt1, Pt2 and Pt3 with measurement, so the known error doesn't cover it.", "Where the asymmetry is near 1, Vzz's sign and axis say little."]}, "run_times": {"this_property": ["Our DFT code, r²SCAN single point with electric field gradients (12 atoms, 1,152 k-points, spin-polarised): 88 s on 16 vCPUs (Intel Xeon).", "Our DFT code, r²SCAN single point with electric field gradients on a coarser k-mesh as a check (12 atoms, 525 k-points, spin-polarised): 47 s on 16 vCPUs (Intel Xeon).", "Our DFT code, r²SCAN single point (12 atoms, 525 k-points, spin-polarised): 90 s on 16 vCPUs (AMD EPYC).", "Together these used 60 vCPU-minutes."]}}